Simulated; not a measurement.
{"formula": "PdS", "space_group": "P4_2/mmc", "property": "orbital make-up of the electronic states", "method": {"name": "r²SCAN, with Löwdin's projections of the states", "program": "our DFT code", "known_error": "In our tests on 61 crystals, our DFT code and VASP agreed within 0.05 eV on a centre and 1 point on a share nine times in ten, but another choice of orbitals often changes a share by 10 to 60% of itself, and typically moves a centre by 0.1 eV, or by 0.3 for an early metal's d and 0.7 for a metal's p."}, "notes": ["Our DFT code projects the states on free atoms' orbitals, made orthogonal by Löwdin's method, and our own script averages over energy, so counts and shares are approximate.", "A shell's centre is the mean energy of the middle 80% of its filled states, over all its element's atoms, and its marks are the means around their 10% and 90% points. Its count includes its share of the bonds, so a formally empty shell has one too.", "Energies are from the Fermi level, and states are counted down to −12 eV, or −17 for S 3p. A shell may have gaps between its marks, so its centre is a mean and needn't be a level. Weight in a distant band can pull a mark far out, and the centre too.", "Densities of states are of both spins, and are converged to about 5%, except beside narrow peaks and in dips. Those at the Fermi level are averaged over about 0.1 eV, so beside a steep edge they take in its tail.", "The rest of the states lies in shells that aren't named, such as most elements' outer s, or in no orbital, as between the atoms. Most metals' empty p shells aren't projected on, so their neighbours' counts and shares take in part of that weight."], "caution": "The crystal's structure or ground state is in some doubt; see the notes after the results.", "values": {"filled_shells": {"Pd 4d": {"electrons_per_atom": 8.9, "centre_eV": -2.63, "lower_mark_eV": -5.4, "upper_mark_eV": -0.9}, "S 3p": {"electrons_per_atom": 4.5, "centre_eV": -3.74, "lower_mark_eV": -6.1, "upper_mark_eV": -0.8}}, "states_at_the_fermi_level_per_eV_per_atom": 0.065, "mean_states_per_eV_per_atom_in_ranges_from_the_fermi_level": {"−1.5 to 0 eV": 1.05, "−0.3 to 0 eV": 0.31, "0 to 0.3 eV": 0.032, "0 to 1.5 eV": 0.18}, "shares_at_the_fermi_level_percent": {"Pd 4d": 65, "S 3p": 22, "the rest": 13}, "states_at_the_fermi_level_per_eV_per_atom_of_its_element": {"Pd 4d": 0.084, "S 3p": 0.028}}, "structure": {"cell": {"a": 3.498, "c": 6.164}, "sites": [["Pd", "2c", 0, 0.5, 0], ["S", "2e", 0, 0, 0.25]], "relaxed_in": "r²SCAN", "starting_structure": "a calculated one from the Open Quantum Materials Database"}, "ground_state": {"method": "r²SCAN", "program": "our DFT code", "energy_above_hull_meV_per_atom": 8, "magnetic_order": "none"}, "notes_on_the_results": {"notes": ["Within 1.5 eV of the Fermi level the density of states, per eV and atom and averaged over about 0.1 eV, is highest (1.63) at −1.20 eV. It stays above half of that from −2.78 to −0.48 eV, which reaches beyond those 1.5 eV. Within 1.5 eV of the Fermi level it is lowest (0.032) at +0.10 eV.", "The remaining notes are on the crystal's structure and ground state.", "The crystal's relaxation began in space group C2/c with 4 atoms in the primitive cell, and ended within 0.03 Å of the higher symmetry of space group P4_2/mmc.", "The crystal lies 8 meV per atom above another structure of this formula, a measured one (COD 9013399) in space group P4_2/m.", "The ground state's bands, in r²SCAN, touch or overlap only slightly, and that functional can close a real gap."]}, "run_times": {"this_property": ["Our DFT code, r²SCAN single point with density of states (4 atoms, 600 k-points, 3,971-point k-mesh for the density of states): 13 s on 16 vCPUs (AMD EPYC)."]}}